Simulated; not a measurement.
{"formula": "Ba3SrSb2O9", "space_group": "P-1", "property": "point defect", "of": {"defect": "interstitial H"}, "method": {"name": "r²SCAN supercell at one k-point, searched from several starting structures in PBEsol, corrected for its size, and set against HSE06's band edges", "program": "VASP 6.6.1, with our DFT code for the band edges and the permittivity, and pydefect 0.10.1 for the correction"}, "notes": ["Charges from +1 to −1 were calculated, in a supercell of 90 atoms whose images lie 10.6 Å apart. There, at one mean-value k-point, away from Γ, VASP relaxed eleven defect structures with PBEsol, and then, with r²SCAN, the best at each charge that the defect held. A relaxation stops, often at its first step in the second functional, once it is predicted to gain under 4 meV more in the first or 8 meV in the second, and that gain is counted. One that runs out of steps may have up to 50 meV left. The size correction (after Kumagai and Oba) uses a static permittivity of 16 to 28 by axis.", "Only its likeliest places were calculated, so a lower one may have been missed. Only the nearest neighbours are listed, so longer bonds may be left out. HSE06 often makes so wide a gap too narrow, by a few tenths of an eV or, in the widest, by over 2 eV, so levels may lie further from one edge or both than is given, and one just inside the true gap may be missed. The edges' error also passes into the formation energies of charged states, and of those with a shallow or localised carrier.", "The remaining notes are on the crystal's structure and ground state.", "The gap in r²SCAN is typically 20 to 30% too narrow, by our tests."], "caution": "Some of these results are doubtful; see the notes after them.", "values": {"host_band_gap_eV": 5.12, "stable_charges": null, "transition_levels": [{"charges": "+1/0", "above_valence_band_eV": null, "below_conduction_band_eV": null}, {"charges": "0/-1", "above_valence_band_eV": null, "below_conduction_band_eV": null}], "formation_energy_with_fermi_level_at_valence_band_top_eV": {"+1": -2.18, "0": null, "-1": 5.27}, "formation_energy_with_fermi_level_in_mid_gap_eV": 0.38, "growth_for_these_energies": {"favours_the_defect": "most", "chemical_potentials_from_elements_at_0_K_eV": {"H": -0.71}, "in_equilibrium_with": ["H₂ gas at 1000 K and 1 bar"]}, "unpaired_electrons": {"+1": 0, "0": 1, "-1": 0}}, "structure": {"cell": {"a": 6.114, "b": 6.118, "c": 15.173, "alpha": 90.17, "beta": 91.99, "gamma": 119.79}, "sites": [["Ba", "2i", 0.0115, 1.005, 0.2498], ["Ba", "2i", 0.3087, 0.6465, 0.9067], ["Ba", "2i", 0.3567, 0.6781, 0.5976], ["Sr", "1a", 0, 0, 0], ["Sr", "1b", 0, 0, 0.5], ["Sb", "2i", 0.3087, 0.6493, 0.344], ["Sb", "2i", 0.3591, 0.6874, 0.1562], ["O", "2i", 0.0542, 0.5641, 0.2346], ["O", "2i", 0.0815, 0.327, 0.3939], ["O", "2i", 0.1761, 0.8421, 0.3981], ["O", "2i", 0.1774, 0.3999, 0.0767], ["O", "2i", 0.2756, 0.908, 0.0906], ["O", "2i", 0.3131, 0.1996, 0.891], ["O", "2i", 0.4151, 0.2602, 0.5713], ["O", "2i", 0.4378, 0.486, 0.2544], ["O", "2i", 0.5151, 0.9468, 0.2612]], "relaxed_in": "r²SCAN", "starting_structure": "a measured one from the Crystallography Open Database"}, "ground_state": {"method": "r²SCAN", "program": "our DFT code", "energy_above_hull_meV_per_atom": 0, "magnetic_order": "none"}, "notes_on_the_results": {"notes": ["Aligned by the mean electrostatic potential, HSE06's valence-band top lies 0.80 eV below r²SCAN's, and its conduction-band bottom 0.24 eV above r²SCAN's, whose gap is 4.09 eV with the supercell's settings. These values leave out spin–orbit coupling, which hardly changes the ground state's gap. Unless it is said below, a deep level stays put while those edges move, so its depth changes by that edge's shift.", "At a charge of +1, it has 1 O at 1.01 Å. At a charge of −1, it has 1 O at 0.99 Å, and one O atom has moved 1.1 Å towards it. At a charge of 0 the defect has the localised electron. 31% of its orbital is on one Sb, with 57% in all on five O nearby. The Sb's 6 bonds to O, of 1.91 to 2.07 Å, lengthen by between 0.03 and 0.31 Å.", "The following capture's numbers are only for information, and aren't settled, since the energy of one of its two charges isn't. At a charge of 0 the defect can capture a hole from the valence-band top, which frees 3.72 eV. The atoms then move, by 5.5 amu^½ Å in mass-weighted distance, and give 2.01 eV to phonons, so the emission peaks at 1.72 eV. Of that relaxation, 0.31 eV is the correction for the cell's size, mostly for the ions' polarisation beyond it. The motion and its forces are only those within the cell. By the forces that set off that motion, the phonons' mean energy is 57 meV, and so the Huang–Rhys factor is 35. That makes the band 0.79 eV wide at half its height in the cold, and 0.89 eV at 300 K. The two states' parabolas cross 0.37 eV up, which is the classical barrier to capture without light. Any error in HSE06's gap passes into these energies.", "In r²SCAN the lowest state at a charge of −1 came from the proton's own structure, and lies 0.48 eV below the best from the other starting structures. From +1 to that state the H stays bonded to O, and one Sb–O bond lengthens from 2.04 to 2.77 Å.", "At a charge of 0 the electron is loosely trapped. In our tests such ones came out up to 1.1 eV deeper than in HSE06, so that charge's energy and levels aren't settled. H is bonded at −1 as it is at +1, so it isn't a hydride there, and the two electrons are on the host.", "These numbers aren't settled, and are only for information. The charges that came out stable are +1, 0 and −1. With the Fermi level at the valence-band top, the formation energy came out at 1.54 eV at a charge of 0. A localised carrier's energy is from an orbital of the distorted cell without it, and moves with its band edge from r²SCAN to HSE06. Counted from the valence-band top, the runs put the level (+1/0) at 3.72 eV and the level (0/−1) at 3.73 eV.", "H₂ is taken as no richer than at 1000 K and 1 bar, and all else is at 0 K. Steam and hydrogen's other gaseous compounds are counted only as solids at 0 K, so in a crystal that hydrogen reduces easily the true formation energy is higher. With the Fermi level less than 2.18 eV above the valence-band top its energy is below zero, so it would form until it had pushed the Fermi level back."], "on_the_method": {"known_error": "This sort of defect wasn't checked systematically, but donors' levels deeper than 0.1 eV were 0.4 eV from measured ones on average, and anion vacancies' 0.6 eV; formation energies were 0.5 eV off for Schottky and Frenkel pairs, nearly all in halides, and a like calculation of neutral oxygen vacancies was 0.8 eV off."}}, "run_times": {"this_property": ["Our DFT code, r²SCAN single point (30 atoms, 24 k-points): 8 s on 16 vCPUs (Intel Xeon).", "Our DFT code, HSE06 single point with band energies (30 atoms, 12 k-points, bands at 4 k-points): 5.0 min on 16 vCPUs (Intel Xeon).", "Our DFT code, r²SCAN single point with band energies (30 atoms, 50 k-points, bands at 4 k-points): 22 s on 16 vCPUs (Intel Xeon).", "Our DFT code, r²SCAN DFPT Γ-point phonons, permittivity and Born charges with their ground state (30 atoms, 24 k-points, further k-points of its own for the field's response): 2.7 min on 16 vCPUs (AMD EPYC).", "pydefect, finite-size charge corrections, 19 runs: 2 to 3 s each on 4 vCPUs, summing to 43 s.", "Its runs, timed or not, include those on the perfect crystal, and any on an element, but not those behind its hull of competing phases."]}}